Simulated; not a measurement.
{"formula": "Rb3(CO3)F", "space_group": "R-3c", "property": "effective masses", "method": {"name": "r²SCAN without spin–orbit coupling or phonons, as the bare bands' conductivity masses, averaged over each edge's carriers at 300 K", "program": "The DFT code and BoltzTraP2 26.3.1", "known_error": "We have no test on bands as narrow as its holes', whose masses depend strongly on the functional, and whose real carriers often hop as small polarons, while in our tests the electrons' masses of 12 semiconductors were 8% off HSE06's."}, "notes": ["A carrier's mass is the harmonic mean over directions.", "The distance to the next band is the least at one k-point, among the states within 0.1 eV of the edge.", "A density-of-states mass gives the effective density of states at 300 K, and can lie under the conductivity mass where a band isn't parabolic.", "The remaining notes are on the crystal's structure and ground state.", "The gap in r²SCAN is typically 20 to 30% too narrow, by our tests."], "structure": {"cell": {"a": 7.809, "c": 17.018}, "sites": [["Rb", "18e", 0.4283, 0, 0.25], ["C", "6a", 0, 0, 0.25], ["O", "18e", 0.8339, 0, 0.25], ["F", "6b", 0, 0, 0]], "relaxed_in": "r²SCAN", "starting_structure": "a measured one from the Crystallography Open Database"}, "values": {"electron_mass_mₑ": 0.53, "electron_masses_by_direction_mₑ": {"in the ab plane": 0.54, "along c": 0.5}, "electron_density_of_states_mass_mₑ": 0.52, "effective_density_of_conduction_states_at_300_K_per_cm3": 9.5e+18, "conduction_bottom_at": "Γ", "distance_to_the_next_conduction_band_eV": 1.53, "hole_mass_mₑ": 11, "hole_masses_by_direction_mₑ": {"in the ab plane": 8.8, "along c": 28}, "hole_density_of_states_mass_mₑ": 8.1, "effective_density_of_valence_states_at_300_K_per_cm3": 5.8e+20, "valence_top_at": "Γ", "distance_to_the_next_valence_band_eV": 0.0}, "ground_state": {"method": "r²SCAN", "program": "dft", "energy_above_hull_meV_per_atom": 6, "magnetic_order": "none"}, "run_times": {"this_property": ["r²SCAN single point with band energies, 2 runs (16 atoms, 50 k-points): 13 s (bands at 26 k-points) and 15 s (bands at 31 k-points) on 4 vCPUs (AMD EPYC).", "r²SCAN single point with band energies, 3 runs (16 atoms, 50 k-points): from 6 s (bands at 46 k-points) to 27 s (bands at 320 k-points) on 16 vCPUs (AMD EPYC), summing to 48 s.", "BoltzTraP2, band interpolation and Boltzmann transport (16 atoms, 3 bands, 83 irreducible k-points): 3 s on 4 vCPUs (AMD EPYC).", "Together these used 15 vCPU-minutes."]}}